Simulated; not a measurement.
{"formula": "NaAsS2", "space_group": "P2_1/c", "property": "the gap and the moments in a hybrid functional", "method": {"name": "a hybrid functional, starting from the crystal as relaxed in r²SCAN", "program": "dft", "settings": {"hybrid": "B3LYP"}, "run_in": "B3LYP", "as_run": ["The DFT code calculated the crystal as relaxed in r²SCAN, with no atom moved, in B3LYP, which has 20% exact exchange at every range, with parameters fitted to molecules."], "in_general": "Bands and any moments are made self-consistent in the hybrid from the ground state's magnetic order, with atoms held and without spin–orbit coupling. The less a crystal screens, the more exact exchange it needs. In our tests against 125 nonmagnetic solids' measured gaps, HSE06 was mostly nearer where PBE0 gave under 5 eV, which averaged 0.5 too wide. PBE0 was nearer above. Beyond 6.5 eV both fell short. The DFT code gives the levels and the moments, and our own scripts find the band edges among them."}, "notes": ["The DFT code calculated the crystal as relaxed in r²SCAN, with no atom moved, in B3LYP, which has 20% exact exchange at every range, with parameters fitted to molecules."], "structure": {"cell": {"a": 5.855, "b": 11.526, "c": 5.608, "beta": 90.65}, "sites": [["Na", "4e", -0.0013, 0.1248, 0.2631], ["As", "4e", 0.4423, 0.1444, 0.7499], ["S", "4e", 0.0725, 0.1258, 0.7644], ["S", "4e", 0.4942, 0.6606, 0.1605]], "relaxed_in": "r²SCAN", "starting_structure": "a measured one from the Crystallography Open Database"}, "values": {"band_gap_by_B3LYP_in_eV": 2.47}, "notes_on_the_results": {"notes": ["Band gap (B3LYP): 2.47 eV, direct, at the zone-boundary point k = (0.5, 0, 0). r²SCAN's own gap is 1.55 eV, and direct. Here k is in the reciprocal axes of the conventional cell."]}, "run_times": {"this_calculation": ["B3LYP single point with band energies (16 atoms, 24 k-points, bands at 5 k-points): 30 s on 16 vCPUs (AMD EPYC)."]}}